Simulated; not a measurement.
{"formula": "Nb4N3", "space_group": "I4/mmm", "property": "relaxed structure and formation energy", "method": {"name": "r²SCAN", "program": "dft", "known_error": "On compounds other than oxides and halides in our tests, it missed measured formation enthalpies by 0.06 eV per atom and volumes by 1.6% on average. Its competing phases and elements may have used one too. Put on one zero, their energies agreed within 0.13 meV per atom in nine of ten, but about one magnetic run in fifty ended in another state."}, "notes": ["A learned potential took the relaxation's first steps, and DFT finished it. No distortion of lower symmetry was looked for, except any that an order of spins or orbitals brings, so the crystal may be unstable against one.", "The hull is built from a list of measured and predicted phases of these elements, in the same method. Most of those were relaxed by a learned potential and then loosely by DFT, which in a few left the potential's cell as it was.", "In our tests the cohesive energies of 22 transition metals missed by 0.4 eV per atom on average, and a compound carries its elements' errors in proportion.", "The states at the Fermi level are averaged over about 0.1 eV.", "A label such as Nb1 counts that element's sites, in the structure's order.", "The formation energy is relative to bcc Nb and N₂ molecules.", "Our list of phases has no other structure of this formula, so none was compared."], "structure": {"cell": {"a": 4.397, "c": 8.61}, "sites": [["Nb", "4c", 0, 0.5, 0], ["Nb", "4e", 0, 0, 0.2596], ["N", "2a", 0, 0, 0], ["N", "4d", 0, 0.5, 0.25]], "relaxed_in": "r²SCAN", "before_relaxation": {"source": "a calculated one from the Materials Project", "space_group": "I4/mmm", "cell": {"a": 4.429, "c": 8.712}, "sites": [["Nb", "4c", 0, 0.5, 0], ["Nb", "4e", 0, 0, 0.2539], ["N", "2a", 0, 0, 0], ["N", "4d", 0, 0.5, 0.25]]}}, "values": {"formation_energy_eV_per_atom": -1.136, "energy_above_hull_meV_per_atom": 80, "cohesive_energy_eV_per_atom": 6.86, "band_gap_eV": 0.0, "states_at_fermi_level_per_eV_per_atom": 0.35, "unenhanced_sommerfeld_coefficient_mJ_per_K2_per_mol_of_atoms": 0.83, "density_g_per_cm3": 8.25, "volume_Å3_per_atom": 11.89, "magnetic_order": "none", "dimensions_of_bonding": 3, "is_polar": false, "nearest_neighbours_Å": {"Nb–N": 2.15}, "neighbours": {"Nb1": "4 N (2 at 2.15 and 2 at 2.20 Å) and 12 Nb (4 at 3.02, 4 at 3.11 and 4 at 3.14 Å)", "Nb2": "5 N (4 at 2.20 and 1 at 2.24 Å) and 12 Nb (4 at 3.02, 4 at 3.11 and 4 at 3.14 Å)", "N1": "6 Nb (4 at 2.20 and 2 at 2.24 Å)", "N2": "6 Nb (2 at 2.15 and 4 at 2.20 Å)"}, "lowest_mixture_of_other_formulas": [{"formula": "NbN", "space_group": "P-62m", "share_of_atoms": 0.571, "formation_energy_eV_per_atom": -1.338, "structure_is_by_analogy": true}, {"formula": "Nb2N", "space_group": "P-31m", "share_of_atoms": 0.429, "formation_energy_eV_per_atom": -1.052, "structure_is_from": "the Materials Project"}], "energy_above_that_mixture_meV_per_atom": 80}, "measured": ["Measured on Nb4N3 (tetragonal, I4/mmm): band gap 0 eV (a metal, no gap).", "Measured on NbN0.75 (alloy): band gap 0 eV (metallic, no gap).", "Measured on NbN0.75 (alloy, tetragonal, I4/mmm): density 8.32 g/cm³ (300 K, 42.9 at.% N).", "Measured on NbN0.75 (alloy, γ, I4/mmm): density 8.32 g/cm³ (pycnometric)."], "notes_on_the_results": {"notes": ["Through its 4 N, Nb1 shares edges with 4 Nb, and corners with 12 Nb (Nb–N–Nb 88 to 180°). Through its 5 N, Nb2 shares edges with 8 Nb, and corners with 9 Nb (Nb–N–Nb 88 to 180°).", "The relaxed crystal is itself among the listed phases, one from the Materials Project, and the Materials Project or the COD lists a sample in its space group.", "No lower state came from starting with parallel or opposed spins."]}, "run_times": {"relaxation_and_ground_state": ["r²SCAN single point, 13 runs: from 3 s (7 atoms, 400 k-points, light settings) to 22 s (14 atoms, 196 k-points, spin-polarised, light settings) on 4 vCPUs, summing to 2.0 min.", "r²SCAN relaxation, 2 runs (7 atoms, 5 steps): 10 s (432 k-points) and 30 s (1,024 k-points) on 4 vCPUs.", "r²SCAN single point with band energies (7 atoms, 600 k-points, bands at 307 k-points): 5 s on 16 vCPUs (AMD EPYC).", "Together these used 12 vCPU-minutes."]}}